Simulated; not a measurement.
{"formula": "ZnGaON", "space_group": "Pmc2_1", "property": "band gap", "method": {"name": "HSE06, without phonons or spin–orbit coupling, but for the values that name the coupling", "program": "dft", "known_error": "In our tests on 150 semiconductors to which it gave 1 to 4 eV, HSE06 missed the measured gap by 0.3 eV on average, and was up to about 1 eV too narrow in ionic ones."}, "structure": {"cell": {"a": 3.203, "b": 5.593, "c": 5.199}, "sites": [["Zn", "2a", 0, 0.1532, 0], ["Ga", "2b", 0.5, 0.329, 0.4868], ["O", "2b", 0.5, 0.3481, 0.8582], ["N", "2a", 0, 0.1821, 0.3791]], "relaxed_in": "r²SCAN", "starting_structure": "a calculated one from the Open Quantum Materials Database"}, "values": {"band_gap_eV": 2.67, "gap_type": "direct", "valence_top_at": "Γ", "conduction_bottom_at": "Γ", "least_direct_gap_eV": 2.67, "band_gap_with_spin_orbit_eV": 2.66}, "ground_state": {"method": "r²SCAN", "program": "dft", "energy_above_hull_meV_per_atom": 42, "band_gap_eV": 1.67, "magnetic_order": "none"}, "notes_on_the_results": {"notes": ["The gap with spin–orbit coupling is HSE06's, less the 0.01 eV that the coupling takes from the gap in r²SCAN on this structure.", "The remaining notes are on the crystal's structure and ground state.", "The crystal lies 42 meV per atom above another structure of this formula, one from our own calculations in space group P3m1."]}, "run_times": {"this_property": ["HSE06 single point with band energies (8 atoms, 108 k-points, bands at 4 k-points): 12 s on 16 vCPUs (AMD EPYC).", "r²SCAN+SOC single point with band energies (8 atoms, 90 k-points, with a search for the band edges over many further k-points): 15 s on 16 vCPUs (AMD EPYC).", "Together these used 7.2 vCPU-minutes.", "Of these, the runs added for a study of the band edges with spin–orbit coupling (methods run: r²SCAN+SOC) used 4.0 vCPU-minutes.", "A calculation may also rest on runs that weren't added for it."]}}